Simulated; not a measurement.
{"film": "amorphous In–Ga oxide (In:Ga = 1:1)", "defect": "an oxygen vacancy", "method": "Plane-wave PAW DFT in VASP 6.6.1, with the potentials In_d, Ga_d_GW, Zn, O and H, at 450 eV, in a periodic amorphous cell of about 72 metal atoms, made self-consistent at the one k-point (¼, ¼, ¼). Each run begins with a rough one in PBEsol, which in a charged cell gives a BRMIX warning, as it starts from neutral atoms. Every run is a single point at a structure that r²SCAN relaxed in our DFT code, in a cell that a learned potential had quenched. A defect's structure is a minimum from a search about one site. It needn't be the lowest there, nor its charge the stable one. The cell has one defect for about 100 O, and a uniform background cancels any charge. Its O are matched to the perfect film's by the least movement, which also names any vacant site, and a distance from the defect is from the nearest of that site and its H. r²SCAN and LAK are meta-GGAs, and HSE06 is a screened hybrid. A quadrupole coupling, as NMR sees it, is C_Q = eQV_zz/h, where V_zz is the largest principal value in size of the electric field gradient at the nucleus, with the atoms at rest and no spin. η is that tensor's asymmetry, from 0 to 1, and near 1 the sign of C_Q means little. Q is 2.85783 for ²H, −25.58 for ¹⁷O, 772 for ¹¹⁵In, 107 for ⁷¹Ga and 122 for ⁶⁷Zn, in mb (Pyykkö, Mol. Phys. 116, 1328, 2018), the last good to 8%. The cores are frozen, so their polarisation is left out. The atoms described are any H, any hydroxyl's O, the nearest metal to any H on metal and, where electrons are trapped, the nearby metal or pair of metals whose spheres gain most s electrons in r²SCAN. Beside an H, those must also match the metals that hold the electrons in our DFT code. If that leaves no O or no metal, the most changed one is added, which is that within 4 Å whose 1s level the defect moves most, up or down. In, Ga and Zn count as bonded to O within 2.65, 2.35 and 2.5 Å, and to H within 2.45, 2.2 and 2.25, and H to O within 1.3.", "film's_making": "The film is modelled by 8 cubic, periodic and stoichiometric cells of 180 atoms, with no surface and no hydrogen of their own. A learned potential cooled each from a melt, at 10 K/ps from 1,900 to 700 K, at no pressure. r²SCAN relaxed the cells to zero pressure, though a cube keeps a shear stress of about 1 GPa, and aged them: it put a vacancy (neutral, and +2) or a proton at each O, or a hydride beside each metal atom, relaxed, undid that and relaxed again, and kept any form that was over 0.04 eV lower with no O–O or metal–metal bond. A wider search can still find lower ones. A sputtered or ALD film isn't made so, and its structure may differ.", "known_errors": "Against PySCF's r²SCAN with all electrons in 11 small molecules, the gradients at In, Ga and Zn were on average 10 to 12% too small with the usual potentials, and 2 to 4% with semicore ones, which free the next s and p shells. With either they were about 4% too small at O, and 3% too large at H. In four cells of amorphous InGaZnO₄, semicore potentials raised In's by 10%, Ga's by 9% and Zn's by 4%. No value here is corrected for that. In five defects' cells with the usual potentials, a cutoff of 600 eV or four k-points moved an element's in r²SCAN by under 1% on average. No larger cell was tried, and no second code has repeated a film.", "lab_check": "Against seven measured couplings of Zn, Ga and O in crystalline oxides and hydroxides, r²SCAN's median miss was 20%, which misses our bar of 15%, LAK's 20% and HSE06's 18%. r²SCAN's were 20 to 26% too small at three Ga, 43% at the one Zn, and up to 17% too large at three O. With semicore potentials, which we tried afterwards, its median miss was 18%. We found none at In or H, or in a film.", "series": "Quadrupole couplings: oxygen vacancies in amorphous In–Ga oxide (In:Ga = 1:1)", "cell": {"name": "cell 3, site 111", "atoms_with_no_defect": "In36 Ga36 O108", "side_Å": 13.2, "film's_density_g/cm³": 6.02}, "charge": "0", "metals_about_the_vacant_site_in_the_perfect_film": "InGa2", "atoms_within_4_Å_of_the_defect_or_described_below,_by_their_numbers_in_this_cell,_xyz_in_Å": "the vacant site: 0.00 0.00 0.00; Ga 66: -0.35 -1.48 0.17; Ga 54: 0.29 0.38 -1.51; In 13: -1.16 1.02 1.75; O 165: -1.24 -1.01 1.87; O 113: -2.64 0.72 0.17; O 131: 2.18 -0.07 -1.67; O 167: 0.83 2.18 -1.60; O 83: 0.78 -2.48 1.29; O 79: -1.55 -2.55 -0.77; O 173: -0.82 0.03 -2.99; O 152: -1.24 2.89 0.59; O 94: 0.45 1.48 2.93; O 164: 2.69 2.10 0.72; In 10: 0.82 3.40 0.05; Ga 44: 3.34 1.10 -0.70; Ga 52: -2.83 2.46 -0.47; Ga 59: -0.04 -2.36 2.95; In 31: 2.70 -2.00 -1.92; Ga 39: -3.89 -0.56 -0.19", "about_this_form": ["The film doesn't go back once this defect is undone, so its changes include a lasting rearrangement."], "nuclei": [{"nucleus": "¹⁷O of atom 173", "is": "the most changed O within 4 Å", "neighbours_(and_how_many_O_each_metal_has)": "Ga at 1.88 Å (3 O), In at 2.12 Å (6 O), In at 2.17 Å (6 O)", "from_the_defect_Å": 3.1, "in_the_perfect_film": "Ga at 1.83 Å (4 O), In at 2.15 Å (6 O), In at 2.17 Å (6 O)", "moved_from_there_Å": 0.05, "in_the_perfect_film_in_r²SCAN": {"C_Q_MHz": 4.84, "η": 0.86}, "C_Q_MHz": {"r²SCAN": 5.05, "LAK": 4.67, "HSE06": 5.3}, "η": {"r²SCAN": 0.73, "LAK": 0.75, "HSE06": 0.72}}, {"nucleus": "⁷¹Ga of atom 66", "is": "a metal with a share of the trapped electrons", "neighbours": "O at 1.86, 1.88 and 1.97 Å; nearest metal Ga at 2.58 Å", "from_the_defect_Å": 1.53, "in_the_perfect_film": "O at 1.81, 1.82, 1.84 and 1.97 Å; nearest metal Ga at 2.84 Å", "moved_from_there_Å": 0.4, "s_electrons_gained_in_r²SCAN": 0.08, "in_the_perfect_film_in_r²SCAN": {"C_Q_MHz": 29.9, "η": 0.19}, "C_Q_MHz": {"r²SCAN": 23.8, "LAK": 24.6, "HSE06": 24.8}, "η": {"r²SCAN": 0.39, "LAK": 0.46, "HSE06": 0.41}}, {"nucleus": "⁷¹Ga of atom 54", "is": "a metal with a share of the trapped electrons", "neighbours": "O at 1.88, 1.88 and 1.94 Å; nearest metal Ga at 2.58 Å", "from_the_defect_Å": 1.59, "in_the_perfect_film": "O at 1.83, 1.84, 1.84 and 1.89 Å; nearest metal Ga at 3.15 Å", "moved_from_there_Å": 0.32, "s_electrons_gained_in_r²SCAN": 0.07, "in_the_perfect_film_in_r²SCAN": {"C_Q_MHz": 18.7, "η": 0.4}, "C_Q_MHz": {"r²SCAN": 22.3, "LAK": 22.8, "HSE06": 23.4}, "η": {"r²SCAN": 0.41, "LAK": 0.45, "HSE06": 0.43}}], "other_atoms_within_4_Å": {"columns": "the atom (and its neighbours), its distance from the defect in Å, C_Q in MHz in the perfect film in r²SCAN, the same here in r²SCAN, LAK and HSE06, and η here in r²SCAN", "rows": ["In 13 (5 O, was 6 O) 2.33 161 317 314 332 0.40", "O 165 (InGa3) 2.46 -2.74 3.00 2.77 3.13 0.43", "O 113 (InGa2) 2.74 4.61 4.12 3.82 4.37 0.53", "O 131 (InGa2) 2.74 6.33 5.79 5.42 6.05 0.48", "O 167 (In2Ga) 2.83 5.58 5.86 5.49 6.08 0.36", "O 83 (InGa2) 2.90 5.14 4.86 4.45 5.15 0.75", "O 79 (InGa2) 3.08 5.16 4.87 4.53 5.08 0.35", "O 152 (In3Ga) 3.20 2.98 2.27 2.24 2.27 0.99", "O 94 (In3) 3.32 4.32 4.59 4.22 4.85 0.68", "O 164 (In3Ga) 3.48 -1.98 -2.26 -2.06 -2.43 0.25", "In 10 (5 O) 3.49 318 -339 -334 -360 0.87", "Ga 44 (4 O) 3.58 -14.5 14.9 14.8 15.3 0.95", "Ga 52 (4 O) 3.78 23.4 25.0 25.1 26.0 0.61", "Ga 59 (5 O) 3.78 15.7 13.2 13.3 13.7 0.79", "In 31 (4 O, was 5 O) 3.87 -311 -308 -305 -329 0.60", "Ga 39 (4 O) 3.94 7.6 6.8 6.8 7.0 0.93"]}, "run_times": ["r²SCAN ground state, with core levels and field gradients, in VASP, 2 runs (179 to 180 atoms): 501 to 1,255 s each on 16 vCPUs (Intel Xeon).", "LAK ground state, with core levels and field gradients, in VASP (179 atoms): 788 s on 16 vCPUs (Intel Xeon).", "HSE06 ground state, with core levels and field gradients, in VASP (179 atoms): 2,944 s on 16 vCPUs (Intel Xeon)."]}